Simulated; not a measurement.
{"formula": "NaB3S5", "space_group": "P1", "property": "orbital make-up of the electronic states", "method": {"name": "r²SCAN, with Löwdin's projections of the states", "program": "our DFT code", "known_error": "In our tests on 61 crystals, our DFT code and VASP agreed within 0.05 eV on a centre and 1 point on a share nine times in ten, but another choice of orbitals often changes a share by 10 to 60% of itself, and typically moves a centre by 0.1 eV, or by 0.3 for an early metal's d and 0.7 for a metal's p."}, "notes": ["Our DFT code projects the states on free atoms' orbitals, made orthogonal by Löwdin's method, and our own script averages over energy, so counts and shares are approximate.", "A shell's centre is the mean energy of the middle 80% of its filled states, over all its element's atoms, and its marks are the means around their 10% and 90% points. Its count includes its share of the bonds, so a formally empty shell has one too.", "Energies are from the valence-band top, and states are counted down to −17 eV. A shell may have gaps between its marks, so its centre is a mean and needn't be a level. Weight in a distant band can pull a mark far out, and the centre too.", "The shares of the highest filled and the lowest empty state are means over any states that are degenerate with them. Those within 0.3 eV can differ, since a flatter band nearby can outweigh that state.", "The rest of the states lies in shells that aren't named, such as most elements' outer s, or in no orbital, as between the atoms. Most metals' empty p shells aren't projected on, so their neighbours' counts and shares take in part of that weight.", "The remaining notes are on the crystal's structure and ground state.", "The gap in r²SCAN is typically 20 to 30% too narrow, by our tests."], "caution": "The crystal's structure or ground state is in some doubt; see the notes after the results.", "structure": {"cell": {"a": 5.435, "b": 6.063, "c": 5.976, "alpha": 89.12, "beta": 72.35, "gamma": 68.83}, "sites": [["Na", "1a", 0, 0, 0], ["B", "1a", 0.2409, 0.5399, 0.3849], ["B", "1a", 0.5707, 0.2079, 0.6331], ["B", "1a", 0.6257, 0.6834, 0.5692], ["S", "1a", 0.2869, 0.788, 0.4906], ["S", "1a", 0.4651, 0.2295, 0.3689], ["S", "1a", 0.5914, -0.0594, 0.7852], ["S", "1a", 0.6436, 0.4273, 0.7707], ["S", "1a", 0.9387, 0.5982, 0.279]], "relaxed_in": "r²SCAN", "starting_structure": "a calculated one from the Open Quantum Materials Database"}, "values": {"filled_shells": {"B 2p": {"electrons_per_atom": 2.3, "centre_eV": null, "lower_mark_eV": null, "upper_mark_eV": -1.7}, "S 3p": {"electrons_per_atom": 4.4, "centre_eV": -2.6, "lower_mark_eV": -6.4, "upper_mark_eV": -0.3}}, "shares_within_0.3_eV_of_the_valence_band_top_percent": {"S 3p": 94, "B 2p": 3, "the rest": 3}, "shares_within_0.3_eV_of_the_conduction_band_bottom_percent": {"B 2p": 62, "S 3p": 18, "the rest": 20}, "shares_of_the_highest_filled_state_percent": {"S 3p": 95, "B 2p": 2, "the rest": 2}, "shares_of_the_lowest_empty_state_percent": {"B 2p": 67, "S 3p": 14, "the rest": 20}}, "ground_state": {"method": "r²SCAN", "program": "our DFT code", "energy_above_hull_meV_per_atom": 28, "magnetic_order": "none"}, "notes_on_the_results": {"notes": ["Part of B 2p lies far down, among the s bands, which pull its lower mark down to −13.1 eV, and can pull its centre too, which comes out at −6.06 eV, so neither is given as a value.", "The remaining notes are on the crystal's structure and ground state.", "The crystal's relaxation moved far from the starting structure."]}, "run_times": {"this_property": ["Our DFT code, r²SCAN single point with density of states (9 atoms, 5×5×5 k-mesh, 1,200-point k-mesh for the density of states): 55 s on 16 vCPUs (Intel Xeon)."]}}